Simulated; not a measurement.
{"formula": "Ba3Cu2Sc2O5S2", "space_group": "I4/mmm", "property": "lattice thermal conductivity", "of": {"temperature_K": 600}, "method": {"name": "the phonons' Boltzmann equation with three-phonon, four-phonon and isotope scattering, and wave-like tunnelling between branches, on forces from r²SCAN", "program": "The DFT code, phono3py 4.13 and FourPhonon 1.3, with our own scripts for the force constants", "known_error": "In our tests near 300 K, some in PBEsol, crystals that were too anharmonic for this method or had imaginary modes came out at 0.3 to 4 times the measured value."}, "notes": ["The crystal is taken as perfectly ordered, and any mixing of its elements on one kind of site, as in a solid solution, would usually lower the conductivity, and greatly if their masses differ widely.", "An element's sites are numbered in the order in which the structure lists them.", "Wavevectors q are in the reciprocal axes of the conventional cell.", "The remaining notes are on the crystal's structure and ground state.", "r²SCAN puts Cu's and Ag's filled d levels too high, so such a compound's gap is typically 0.8 to 1.5 eV too narrow, and can close."], "caution": "Some of these results are doubtful; see the notes after them.", "structure": {"cell": {"a": 4.136, "c": 27.257}, "sites": [["Ba", "2a", 0, 0, 0], ["Ba", "4e", 0, 0, 0.1462], ["Cu", "4d", 0, 0.5, 0.25], ["Sc", "4e", 0, 0, 0.4272], ["O", "2b", 0, 0, 0.5], ["O", "8g", 0, 0.5, 0.0832], ["S", "4e", 0, 0, 0.2969]], "relaxed_in": "r²SCAN", "starting_structure": "a calculated one from the Open Quantum Materials Database"}, "values": {"conductivity_W_per_m_K": null}, "ground_state": {"method": "r²SCAN", "program": "dft", "energy_above_hull_meV_per_atom": 27, "magnetic_order": "none"}, "notes_on_the_results": {"notes": ["The conductivity isn't settled, since at 600 K the calculated widths of its phonons are on average 27.4% of their frequencies, counting none as over 100%, and we trust this perturbation theory only up to 8%. Without four-phonon scattering, whose calculated rates are unsure once they are so high, the mean width would be 15.1%. The fitted force constants give no imaginary phonon.", "The solution itself came to 0.97 W/(m K), as a mean over directions. That and the figures below may be far off, and count as no values. In our tests, crystals that were too anharmonic mostly came out at 0.4 to 0.9 times their measured conductivities, but CuI at 4 times. The force constants were fitted to the forces in 72 randomly displaced supercells, with Born charges found by perturbation theory with r²SCAN.", "By direction, the solution came to 1.15 W/(m K) in the plane of a and b, and 0.61 along c.", "The heat capacity is 2.40 MJ/(m³ K). In displacements as large as classical thermal motion's, the cubic forces are 23% of the harmonic ones. The strongest bonds set that figure, which says little of a loosely held atom. Over all the modes, most of which carry little heat, the phonons' widths are on average 27.4% of their frequencies, and would be 15.1% without four-phonon scattering. Four-phonon collisions make 27% of the scattering of those that carry the heat.", "Half of the heat is carried by phonons below 283 cm⁻¹, and nine tenths below 445, in a spectrum that reaches 771 and whose widest gap runs from 667 to 713. Half is carried by free paths of over 0.95 nm, in modes that hold 5.9% of the heat capacity. Half is carried by phonons that are faster than 2.5 km/s, and half by those that live longer than 0.42 ps. These medians follow whichever modes still carry the heat, so more scattering can raise them.", "By frequency, in steps of 100 cm⁻¹ from zero, the shares of the heat are 26, 8, 22, 28, 9 and 4%, with 3% above 600. By branch, counted from the lowest at each wavevector, the first 6 carry 7, 7, 5, 1, 0 and 1%, and the other 36 together 80%.", "These are the 8 modes with the largest shares of the heat on this mesh of 486 wavevectors, each with its number of equivalent wavevectors, its frequency, speed and lifetime, and their joint share: branch 3 at q = (0, 0, 1/3), ×2, 17 cm⁻¹, 4.2 km/s, 23 ps, 4.0%; branch 1 at q = (1/9, 0, 1/3), ×8, 26 cm⁻¹, 2.5 km/s, 2.9 ps, 1.9%; branch 1 at q = (0, 0, 1/3), ×2, 13 cm⁻¹, 3.1 km/s, 18 ps, 1.7%; branch 2 at q = (0, 0, 1/3), ×2, 13 cm⁻¹, 3.1 km/s, 18 ps, 1.7%; branch 2 at q = (1/9, 0, 1/3), ×8, 32 cm⁻¹, 2.7 km/s, 2.3 ps, 1.7%; branch 2 at q = (1/9, 0, 0), ×4, 30 cm⁻¹, 2.8 km/s, 3.4 ps, 1.6%; branch 1 at q = (1/9, 0, 0), ×4, 27 cm⁻¹, 2.7 km/s, 3.0 ps, 1.4%; branch 31 at q = (4/9, 1/3, 1/3), ×16, 333 cm⁻¹, 4.2 km/s, 0.46 ps, 0.9%. The modes nearest Γ also stand for the longer waves that the mesh misses, so their shares, and those of the lowest frequencies, depend on the mesh. The four-phonon rates are sampled at random, so the lifetime and share of a mode that is scattered mostly that way can be far off.", "It would be 36% higher without four-phonon scattering, the same with one isotope of each element, and the same by relaxation times, which treat every collision as resisting the flow. Tunnelling between modes gives 43% of it, or 0.41 W/(m K), which is left out of the shares of the heat above. In grains of 100 nm, whose walls scatter every phonon, it is 0.94 W/(m K), or 97% as much. That includes 0.41 W/(m K) of tunnelling, which was calculated again with the walls' scattering added to the modes' widths. Of the heat in those grains, tunnelling aside, half is carried below 285 cm⁻¹ and nine tenths below 451, and the lowest three branches carry 16%. With tunnelling, the conductivity within such a grain is 1.13 W/(m K) along a, 1.13 along b and 0.56 along c. Tunnelling isn't calculated again for the mean values without four-phonon scattering and with one isotope of each element, but is held at 0.41 W/(m K).", "By the fitted force constants, the lowest optical mode at Γ is 42 cm⁻¹, moving the atoms mostly perpendicular to c, with 86% of its kinetic energy on Cu and 12% on S; and the lowest mode of the waves that double the cell, at the zone-boundary point q = (0, 0, 1), is 34 cm⁻¹, moving the atoms mostly perpendicular to c, with 57% of its kinetic energy on Ba (29% on Ba2 and 27% on Ba1), 15% on Cu, 13% on Sc and 11% on O. Under 40 cm⁻¹ the fit can be off by tens of cm⁻¹, and can hide a weak instability. A mode can be low because its atoms are heavy, so these shares needn't show which atom is held most loosely.", "At 600 K its phonons are strongly damped. Heat then also shifts their frequencies, which is left out, and can change the value by a third or more.", "A separate calculation of its harmonic spectrum, by frozen waves, found no imaginary mode at its own wavevectors."]}, "run_times": {"this_property": ["Drawing of randomly displaced supercells: 1 s on 4 vCPUs (AMD EPYC).", "r²SCAN single point, 18 runs: from 11 s (42 atoms, 12 k-points) to 32 s (70 atoms, 2×2×2 k-mesh) on 16 vCPUs (AMD EPYC), summing to 4.3 min.", "r²SCAN single point, 58 runs: from 8 s (42 atoms, 3 k-points) to 35 s (70 atoms, 3 k-points) on 4 vCPUs (AMD EPYC), summing to 23 min.", "r²SCAN DFPT permittivity and Born charges with their ground state (14 atoms, 81 k-points, further k-points of its own for the field's response): 17 s on 16 vCPUs (AMD EPYC).", "phono3py and FourPhonon, phonon Boltzmann transport with three-phonon scattering and randomly sampled four-phonon processes, after a fit of force constants to given forces (14 atoms, 486 three-phonon q-points): 3.8 min on 16 vCPUs (AMD EPYC).", "Together these used 3.8 vCPU-hours."]}}